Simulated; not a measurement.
{"formula": "Ca2CuGe3", "space_group": "Pmm2", "property": "orbital make-up of the electronic states", "method": {"name": "r²SCAN, with Löwdin's projections of the states", "program": "our DFT code", "known_error": "In our tests on 61 crystals, our DFT code and VASP agreed within 0.05 eV on a centre and 1 point on a share nine times in ten, but another choice of orbitals often changes a share by 10 to 60% of itself, and typically moves a centre by 0.1 eV, or by 0.3 for an early metal's d and 0.7 for a metal's p."}, "notes": ["Our DFT code projects the states on free atoms' orbitals, made orthogonal by Löwdin's method, and our own script averages over energy, so counts and shares are approximate.", "A shell's centre is the mean energy of the middle 80% of its filled states, over all its element's atoms, and its marks are the means around their 10% and 90% points. Its count includes its share of the bonds, so a formally empty shell has one too.", "Energies are from the Fermi level, and states are counted down to −12 eV, or −17 for Ge 4s and Ge 4p. A shell may have gaps between its marks, so its centre is a mean and needn't be a level. Weight in a distant band can pull a mark far out, and the centre too.", "Densities of states are of both spins, and are converged to about 5%, except beside narrow peaks and in dips. Those at the Fermi level are averaged over about 0.1 eV, so beside a steep edge they take in its tail.", "The rest of the states lies in shells that aren't named, such as most elements' outer s, or in no orbital, as between the atoms. Most metals' empty p shells aren't projected on, so their neighbours' counts and shares take in part of that weight.", "The empty d shell of Ca is projected on for the shares, and not for the counts.", "The d shell of Ca is wide enough to take in part of the neighbours' states, so its weight at the Fermi level can be too high."], "structure": {"cell": {"a": 4.178, "b": 4.336, "c": 7.132}, "sites": [["Ca", "1a", 0, 0, 0], ["Ca", "1c", 0.5, 0, 0.4971], ["Cu", "1b", 0, 0.5, 0.3204], ["Ge", "1b", 0, 0.5, 0.6469], ["Ge", "1d", 0.5, 0.5, 0.1809], ["Ge", "1d", 0.5, 0.5, 0.8386]], "relaxed_in": "r²SCAN", "starting_structure": "a calculated one from the Alexandria database"}, "values": {"filled_shells": {"Cu 3d": {"electrons_per_atom": 9.8, "centre_eV": -3.48, "lower_mark_eV": -4.1, "upper_mark_eV": -2.5}, "Ge 4s": {"electrons_per_atom": 1.5, "centre_eV": -8.99, "lower_mark_eV": -11.4, "upper_mark_eV": -4.1}, "Ge 4p": {"electrons_per_atom": 3.4, "centre_eV": -2.97, "lower_mark_eV": -7.0, "upper_mark_eV": -0.7}}, "states_at_the_fermi_level_per_eV_per_atom": 0.27, "mean_states_per_eV_per_atom_in_ranges_from_the_fermi_level": {"−1.5 to 0 eV": 0.37, "−0.3 to 0 eV": 0.25, "0 to 0.3 eV": 0.26, "0 to 1.5 eV": 0.35}, "shares_at_the_fermi_level_percent": {"Ge 4p": 47, "Ca 3d": 34, "Ge 4s": 5, "Cu 3d": 5, "the rest": 9}, "states_at_the_fermi_level_per_eV_per_atom_of_its_element": {"Ca 3d": 0.27, "Cu 3d": 0.079, "Ge 4s": 0.028, "Ge 4p": 0.26}}, "ground_state": {"method": "r²SCAN", "program": "our DFT code", "energy_above_hull_meV_per_atom": 40, "magnetic_order": "none"}, "repeats": [{"of": "the analysis of the shells", "report": ["Our own script projected VASP's r²SCAN states of our DFT code's structure on free atoms' orbitals, made orthogonal by Löwdin's method, so counts and shares are approximate.", "Filled states per atom, of the shells that this analysis covers, with their centre, and in brackets their mean energies around the 10% and the 90% mark: Cu 3d, 9.7 electrons at −3.49 eV (−4.16 to −2.55); Ge 4s, 1.5 electrons at −8.97 eV (−11.42 to −3.96); Ge 4p, 3.5 electrons at −2.99 eV (−7.09 to −0.75).", "Energies are from the Fermi level, and states are counted down to −12 eV, or −17 for Ge 4s and Ge 4p. A shell may have gaps between its marks, and a little weight in a distant band can pull either one far out."]}, {"of": "the analysis of the Fermi level", "report": ["Our own script projected VASP's r²SCAN states of our DFT code's structure on free atoms' orbitals, made orthogonal by Löwdin's method, so counts and shares are approximate.", "States at the Fermi level, per eV and per atom of each element: Ca 3d 0.273, Cu 3d 0.080, Ge 4s 0.029 and Ge 4p 0.257. So the states there are 34% Ca 3d, 5% Cu 3d, 5% Ge 4s, 47% Ge 4p and 9% in other orbitals. The d shell of Ca is wide enough to take in part of its neighbours' states, so its share can be too high.", "All the states, of both spins, per eV and atom: 0.272 at the Fermi level. Below it they average 0.247 over 0.3 eV and 0.366 over 1.5 eV, and above it 0.263 and 0.345.", "Within 1.5 eV of the Fermi level, and averaged over about 0.1 eV, that density is highest (0.48) at −0.75 eV. It is lowest (0.23) at −0.20 eV."]}], "notes_on_the_results": {"notes": ["Within 1.5 eV of the Fermi level the density of states, per eV and atom and averaged over about 0.1 eV, is highest (0.48) at −0.75 eV. Within 1.5 eV of the Fermi level it is lowest (0.23) at −0.20 eV.", "The remaining notes are on the crystal's structure and ground state.", "The crystal lies 40 meV per atom above another structure of this formula, one from Alexandria in space group Fmmm."]}, "run_times": {"this_property": ["Our DFT code, r²SCAN single point with density of states, 2 runs (6 atoms, 360 k-points, 2,160-point k-mesh for the density of states): 37 to 39 s each on 16 vCPUs (Intel Xeon).", "Of these, the runs added for the analysis of the shells (methods run: r²SCAN) used 9.9 vCPU-minutes.", "Of these, the runs added for the analysis of the Fermi level (methods run: r²SCAN) used 10 vCPU-minutes.", "A calculation may also rest on runs that weren't added for it."]}}